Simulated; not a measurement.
{"formula": "La2Co2Zn3", "space_group": "C2/m", "property": "Bader charges", "method": {"name": "r²SCAN, with Bader's analysis of the density", "program": "our DFT code", "known_error": "In our tests on over 100 crystals, our DFT code's and VASP's mean charges of an element differed by 0.01 e in the median, and by about 0.3 e at most, in perchlorates, where our DFT code's match a calculation with all the electrons."}, "notes": ["A Bader charge is not an oxidation state: in a salt it's usually smaller, and in an alloy it also counts how the atoms share the space.", "Our own script averages the atoms' charges, and gives any maximum of the density on a bond between two like atoms of a non-metal or metalloid to those atoms.", "Electrons between the atoms, as in an electride, count as an atom's unless the density has a maximum there.", "The remaining notes are on the crystal's structure and ground state.", "r²SCAN puts the magnetic metals Cr, Fe and Co too low in energy beside many of their compounds, so one that has been made can seem unstable, most of all where that element is among its competing phases.", "r²SCAN can give a metal moments that are too large, or that the real one lacks, and can choose the wrong order."], "structure": {"cell": {"a": 9.904, "b": 4.511, "c": 6.475, "beta": 111.96}, "sites": [["La", "4i", 0.3789, 0, 0.6452], ["Co", "4i", 0.0783, 0, 0.6843], ["Zn", "2a", 0, 0, 0], ["Zn", "4i", 0.2789, 0, 0.1024]], "relaxed_in": "r²SCAN", "starting_structure": "a calculated one from the Alexandria database"}, "values": {"mean_charges_e": {"La": 1.21, "Co": -0.7, "Zn": -0.34}, "mean_basin_volumes_Å3": {"La": 22.6, "Co": 17.5, "Zn": 18.0}}, "ground_state": {"method": "r²SCAN", "program": "our DFT code", "energy_above_hull_meV_per_atom": 150, "magnetic_order": "antiferromagnetic"}, "run_times": {"this_property": ["Our DFT code, r²SCAN single point with Bader charges (14 atoms, 384 k-points, spin-polarised): 59 s on 16 vCPUs (AMD EPYC)."]}}